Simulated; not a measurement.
{"formula": "Mg2Nb2O7", "space_group": "C2/m", "property": "point defect", "of": {"defect": "Mg vacancy"}, "method": {"name": "r²SCAN supercell at one k-point, searched from several starting structures in PBEsol, corrected for its size, and set against HSE06's band edges", "program": "VASP 6.6.1, with our DFT code for the band edges and the permittivity, and pydefect 0.10.1 for the correction", "known_error": "This sort of defect wasn't checked systematically, but donors' levels deeper than 0.1 eV were 0.4 eV from measured ones on average, and anion vacancies' 0.6 eV; formation energies were 0.5 eV off for Schottky and Frenkel pairs, nearly all in halides, and a like calculation of neutral oxygen vacancies was 0.8 eV off."}, "notes": ["The remaining notes are on the crystal's structure and ground state.", "In a wide-gap oxide of Ti, V, Nb, Ta, Mo or W, the gap in r²SCAN is typically 0 to 15% below the measured edge of absorption, by our tests."], "caution": "Some of these results are doubtful; see the notes after them.", "values": {"stable_charges": null, "transition_levels": null, "formation_energy_with_fermi_level_at_valence_band_top_eV": null, "formation_energy_with_fermi_level_in_mid_gap_eV": null}, "structure": {"cell": {"a": 6.596, "b": 8.725, "c": 5.274, "beta": 102.08}, "sites": [["Mg", "4g", 0, 0.3156, 0], ["Nb", "4i", 0.2536, 0, 0.3903], ["O", "2c", 0, 0, 0.5], ["O", "4i", 0.4394, 0, 0.7283], ["O", "8j", 0.2218, 0.1759, 0.1985]], "relaxed_in": "r²SCAN", "starting_structure": "a calculated one from the Alexandria database"}, "ground_state": {"method": "r²SCAN", "program": "our DFT code", "energy_above_hull_meV_per_atom": 65, "magnetic_order": "none"}, "notes_on_the_results": {"notes": ["Charges from +2 to −2 were calculated, in a supercell of 66 atoms whose images lie 10.2 Å apart. There, at one mean-value k-point, away from Γ, VASP relaxed 28 defect structures with PBEsol, and then, with r²SCAN, the best at each charge that the defect held. A relaxation stops, often at its first step in the second functional, once it is predicted to gain under 4 meV more in the first or 8 meV in the second, and that gain is counted. One that runs out of steps may have up to 50 meV left. The size correction (after Kumagai and Oba) uses a static permittivity taken as 9 to 32 by axis. In our DFT code's perturbation theory with r²SCAN a polar vibration is too near zero in frequency to fix the permittivity, and that vibration is taken as real and very soft.", "The band edges are HSE06's, by our DFT code, 5.0 eV apart. Aligned by the mean electrostatic potential, HSE06's valence-band top lies 0.72 eV below r²SCAN's, and its conduction-band bottom 0.41 eV above r²SCAN's, whose gap is 3.85 eV with the supercell's settings. Unless it is said below, a deep level stays put while those edges move, so its depth changes by that edge's shift.", "The defect's levels aren't settled, since at a charge of +2, +1, 0, −1 and −2 the whole cell rearranged. Started from the same rearrangement, the perfect supercell falls by 0.34 eV in PBEsol, so at the search's rough settings the crystal itself isn't stable.", "The study goes on without counting those runs of the defect, so none of the numbers below is settled. That leaves no calculated state at a charge of +2, +1, −1 and −2, though one there may be stable. It may lie far lower, so any formation energy below may be far too high, and any charge beyond those that were calculated is a guess. Started from the distortion around one of the defect's states, the perfect supercell falls by 0.25 eV in PBEsol, and each state's energy may hold a gain of that kind. The states that are counted give no level in the gap.", "At a charge of 0, its 6 nearest O (at first 2.02 to 2.30 Å away) move by up to 0.3 Å outwards and 0.3 Å inwards, and two O have formed a bond of 1.46 Å.", "Formation energy, not settled: 3.37 eV with the Fermi level in mid-gap (3.37 eV at the valence-band top and 3.37 eV at the conduction-band bottom), under the conditions of growth that favour the defect most, with a chemical potential, counted from the element at 0 K, of −4.93 eV for Mg, in equilibrium with O₂ gas at 1000 K and 1 bar, solid Mg₄Nb₂O₉ from the Materials Project and solid MgNb₂O₆ from the Materials Project. Under the conditions that favour it least, it costs 2.74 eV more. These energies put the crystal 65 meV per atom above its competing phases of other formulas, so it is taken as level with them, which narrows the chemical potentials' range or fixes them.", "At a charge of +2, +1, 0, −1 and −2 at least one starting structure didn't settle, or rearranged the whole cell, and is left out. At a charge of 0 or above, the vacancy's holes can bond the anions around it in many ways. So further starting structures brought those anions together, or moved one towards the empty site. The most promising new structures, if any, were also relaxed in r²SCAN, and count where it finds them clearly lower. A still lower one isn't ruled out.", "These further numbers aren't settled. States at a charge of +2, +1, 0, −1 and −2 aren't counted, since the whole cell rearranged. If they are counted, then by r²SCAN's own states, at +2, +1, 0, −1 and −2, (+2/+1) lies 0.95 eV above the valence-band top, (+1/0) lies 1.25 eV above the valence-band top, (0/−2) lies 1.36 eV above the valence-band top and the uncounted state at a charge of −1 misses being stable by 0.04 eV. A rearranged cell's energy may include the 0.34 eV that the perfect supercell gains too. The formation energy in mid-gap is then 0.82 eV, under the conditions of growth that favour the defect most.", "The remaining notes are on the crystal's structure and ground state.", "Another structure of this formula, one built by analogy with a form of Mg₂V₂O₇, in space group P-1, lies 20 meV per atom below the crystal."]}, "run_times": {"this_property": ["Our DFT code, r²SCAN single point (11 atoms, 75 k-points): 4 s on 4 vCPUs (AMD EPYC 9R45).", "Our DFT code, HSE06 single point with band energies (11 atoms, 36 k-points, bands at 2 k-points): 27 s on 16 vCPUs (AMD EPYC).", "Our DFT code, r²SCAN single point with band energies (11 atoms, 144 k-points, bands at 4 k-points): 9 s on 4 vCPUs (Intel Xeon 6975P-C).", "Our DFT code, r²SCAN DFPT Γ-point phonons, permittivity and Born charges with their ground state (11 atoms, 75 k-points, further k-points of its own for the field's response): 22 s on 16 vCPUs (AMD EPYC).", "pydefect, finite-size charge corrections, 21 runs: 2 to 3 s each on 4 vCPUs, summing to 51 s.", "Its runs, timed or not, include those on the perfect crystal, and any on an element, but not those behind its hull of competing phases."]}}